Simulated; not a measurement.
{"series": "the step H in the O vacancy + H on a nearby anion → the vacancy + H₂, in a cell of charge +2, at the O vacancy of amorphous HfO₂ in a stack of amorphous HfO₂ on amorphous Al₂O₃, by its depth at interface 1, amorphous HfO₂ under amorphous Al₂O₃", "what_changes": "its depth, and with it the local bonds and strain, which differ from site to site", "about": "These values are gathered from the members' own records, and the series may have further members that aren't given here. A pair of members is compared in the methods that have both. The methods disagree on it if two put it in opposite orders, each by more than any stated margin, and it's otherwise too close to tell if one is within that margin. Signs are counted likewise. A percentage is null where the mean size is within the margin. Agreement between methods doesn't show that they're right.", "quantities": [{"quantity": "the barrier from the start, in eV", "methods_and_checks": ["Plane-wave PAW DFT, with waves that fade out about a cutoff of 510 eV and end at 561, the one k-point (¼, ¼, ¼) and 0.01 eV of Gaussian smearing. A learned potential proposed each route, and r²SCAN and HSE06 each relaxed its ends and its elastic band, unless a member's note says otherwise. The other hybrids are single points on HSE06's path, and the other functionals on r²SCAN's. Each member has its own lowest route, so the partner atoms can differ, as well as what the series changes. A route has a start and an end. Each is this route's own local minimum, with the reactants or the products side by side, and their lowest form can lie well under it. Against 10 measured activation energies of H₂'s reaction with dangling bonds and of the H's loss, with zero-point terms, HSE06 was 0.35 eV off on average (16% of their size). That missed our marks, but beat predicting no change between like cases. The others' mean misses were: HISS 0.36 eV (17%), r²SCAN 0.39 eV (18%). At the Si and Ge of a channel, its barriers counted from H₂ in the gas were on average 0.33 eV too low (21%), and its energies to free an H atom 0.48 eV too high (18%). Some of the measured barriers count from H₂ dissolved in the oxide, which could move that first error by 0.1 eV (6%) either way. Those are all in Si, SiGe, SiC or SiO₂, and no other material's, passivant's or step's energy was checked."], "members": [{"member": "at a depth of -0.1 Å (O221, which was bonded to two Hf and one Al)", "note": "In HSE06 O50 has left its own site at the end, and lies 0.2 Å from the vacancy's. So the vacancy has moved, and the energies that use the end include that move.", "HSE06": 0.52, "HISS": 0.64, "r²SCAN": 0.39}, {"member": "at a depth of 0.9 Å (O66, which was bonded to two Hf and one Al)", "note": "In HSE06 and r²SCAN an atom over 5 Å away moves by over 0.4 Å between the ends, so the energies may include a change in the stack itself. In r²SCAN another route's end, with the products placed otherwise, lies 0.14 eV under this one's, so the barrier from there is that much higher.", "HSE06": 1.26, "HISS": 1.39, "r²SCAN": 1.1}, {"member": "at a depth of 1.9 Å (O48, which was bonded to three Hf)", "note": "In HSE06 O210 has left its own site at the end, and lies 0.1 Å from the vacancy's. So the vacancy has moved, and the energies that use the end include that move. In r²SCAN another route's start, with the reactants placed otherwise, lies 0.25 eV under this one's, so the barrier from there is that much higher. The two paths differ in whether Hf12–H251 changes, so some of the functionals' spread may come from that.", "HSE06": 0.73, "HISS": 0.84, "r²SCAN": 0.6}, {"member": "at a depth of 5.5 Å (O90, which was bonded to three Hf)", "note": "In r²SCAN another route's start, with the reactants placed otherwise, lies 0.36 eV under this one's, so the barrier from there is that much higher. The two paths differ in whether Hf31–O99 changes, so some of the functionals' spread may come from that.", "HSE06": 0.25, "HISS": 0.33, "r²SCAN": 0.17}], "agreement": {"margin": 0.05, "all methods": {"on_each_member's_sign": {"agree": 4, "disagree": 0}, "on_each_pair's_order": {"agree": 6, "disagree": 0}}, "HISS against HSE06": {"on_each_member's_sign": {"agree": 4, "disagree": 0}, "on_each_pair's_order": {"agree": 6, "disagree": 0}, "mean_difference": 0.11, "mean_absolute_difference_as_percent_of_the_mean_size": 15.9, "mean_absolute_difference_in_changes_between_members_as_percent_of_their_mean_size": 4.9}, "r²SCAN against HSE06": {"on_each_member's_sign": {"agree": 4, "disagree": 0}, "on_each_pair's_order": {"agree": 6, "disagree": 0}, "mean_difference": -0.125, "mean_absolute_difference_as_percent_of_the_mean_size": 18.1, "mean_absolute_difference_in_changes_between_members_as_percent_of_their_mean_size": 7.4}}}, {"quantity": "the reverse barrier, in eV", "methods_and_checks": ["Plane-wave PAW DFT, with waves that fade out about a cutoff of 510 eV and end at 561, the one k-point (¼, ¼, ¼) and 0.01 eV of Gaussian smearing. A learned potential proposed each route, and r²SCAN and HSE06 each relaxed its ends and its elastic band, unless a member's note says otherwise. The other hybrids are single points on HSE06's path, and the other functionals on r²SCAN's. Each member has its own lowest route, so the partner atoms can differ, as well as what the series changes. A route has a start and an end. Each is this route's own local minimum, with the reactants or the products side by side, and their lowest form can lie well under it. Against 10 measured activation energies of H₂'s reaction with dangling bonds and of the H's loss, with zero-point terms, HSE06 was 0.35 eV off on average (16% of their size). That missed our marks, but beat predicting no change between like cases. The others' mean misses were: HISS 0.36 eV (17%), r²SCAN 0.39 eV (18%). At the Si and Ge of a channel, its barriers counted from H₂ in the gas were on average 0.33 eV too low (21%), and its energies to free an H atom 0.48 eV too high (18%). Some of the measured barriers count from H₂ dissolved in the oxide, which could move that first error by 0.1 eV (6%) either way. Those are all in Si, SiGe, SiC or SiO₂, and no other material's, passivant's or step's energy was checked."], "members": [{"member": "at a depth of -0.1 Å (O221, which was bonded to two Hf and one Al)", "note": "In HSE06 O50 has left its own site at the end, and lies 0.2 Å from the vacancy's. So the vacancy has moved, and the energies that use the end include that move.", "HSE06": 1.29, "HISS": 1.43, "r²SCAN": 1.3}, {"member": "at a depth of 0.9 Å (O66, which was bonded to two Hf and one Al)", "note": "In HSE06 and r²SCAN an atom over 5 Å away moves by over 0.4 Å between the ends, so the energies may include a change in the stack itself. In r²SCAN another route's end, with the products placed otherwise, lies 0.14 eV under this one's, so the barrier from there is that much higher.", "HSE06": 0.5, "HISS": 0.53, "r²SCAN": 0.43}, {"member": "at a depth of 1.9 Å (O48, which was bonded to three Hf)", "note": "In HSE06 O210 has left its own site at the end, and lies 0.1 Å from the vacancy's. So the vacancy has moved, and the energies that use the end include that move. In r²SCAN another route's start, with the reactants placed otherwise, lies 0.25 eV under this one's, so the barrier from there is that much higher. The two paths differ in whether Hf12–H251 changes, so some of the functionals' spread may come from that.", "HSE06": 2.5, "HISS": 2.75, "r²SCAN": 2.42}, {"member": "at a depth of 5.5 Å (O90, which was bonded to three Hf)", "note": "In r²SCAN another route's start, with the reactants placed otherwise, lies 0.36 eV under this one's, so the barrier from there is that much higher. The two paths differ in whether Hf31–O99 changes, so some of the functionals' spread may come from that.", "HSE06": 0.25, "HISS": 0.31, "r²SCAN": 0.23}], "agreement": {"margin": 0.05, "all methods": {"on_each_member's_sign": {"agree": 4, "disagree": 0}, "on_each_pair's_order": {"agree": 6, "disagree": 0}}, "HISS against HSE06": {"on_each_member's_sign": {"agree": 4, "disagree": 0}, "on_each_pair's_order": {"agree": 6, "disagree": 0}, "mean_difference": 0.12, "mean_absolute_difference_as_percent_of_the_mean_size": 10.6, "mean_absolute_difference_in_changes_between_members_as_percent_of_their_mean_size": 9.8}, "r²SCAN against HSE06": {"on_each_member's_sign": {"agree": 4, "disagree": 0}, "on_each_pair's_order": {"agree": 6, "disagree": 0}, "mean_difference": -0.04, "mean_absolute_difference_as_percent_of_the_mean_size": 4.0, "mean_absolute_difference_in_changes_between_members_as_percent_of_their_mean_size": 4.2}}}, {"quantity": "the reaction energy, in eV", "methods_and_checks": ["Plane-wave PAW DFT, with waves that fade out about a cutoff of 510 eV and end at 561, the one k-point (¼, ¼, ¼) and 0.01 eV of Gaussian smearing. A learned potential proposed each route, and r²SCAN and HSE06 each relaxed its ends and its elastic band, unless a member's note says otherwise. The other hybrids are single points on HSE06's path, and the other functionals on r²SCAN's. Each member has its own lowest route, so the partner atoms can differ, as well as what the series changes. A route has a start and an end. Each is this route's own local minimum, with the reactants or the products side by side, and their lowest form can lie well under it. Against 10 measured activation energies of H₂'s reaction with dangling bonds and of the H's loss, with zero-point terms, HSE06 was 0.35 eV off on average (16% of their size). That missed our marks, but beat predicting no change between like cases. The others' mean misses were: HISS 0.36 eV (17%), r²SCAN 0.39 eV (18%). At the Si and Ge of a channel, its barriers counted from H₂ in the gas were on average 0.33 eV too low (21%), and its energies to free an H atom 0.48 eV too high (18%). Some of the measured barriers count from H₂ dissolved in the oxide, which could move that first error by 0.1 eV (6%) either way. Those are all in Si, SiGe, SiC or SiO₂, and no other material's, passivant's or step's energy was checked."], "members": [{"member": "at a depth of -0.1 Å (O221, which was bonded to two Hf and one Al)", "note": "In HSE06 O50 has left its own site at the end, and lies 0.2 Å from the vacancy's. So the vacancy has moved, and the energies that use the end include that move.", "HSE06": -0.77, "HISS": -0.79, "r²SCAN": -0.91}, {"member": "at a depth of 0.9 Å (O66, which was bonded to two Hf and one Al)", "note": "In HSE06 and r²SCAN an atom over 5 Å away moves by over 0.4 Å between the ends, so the energies may include a change in the stack itself. In r²SCAN another route's end, with the products placed otherwise, lies 0.14 eV under this one's, so the barrier from there is that much higher.", "HSE06": 0.77, "HISS": 0.85, "r²SCAN": 0.67}, {"member": "at a depth of 1.9 Å (O48, which was bonded to three Hf)", "note": "In HSE06 O210 has left its own site at the end, and lies 0.1 Å from the vacancy's. So the vacancy has moved, and the energies that use the end include that move. In r²SCAN another route's start, with the reactants placed otherwise, lies 0.25 eV under this one's, so the barrier from there is that much higher. The two paths differ in whether Hf12–H251 changes, so some of the functionals' spread may come from that.", "HSE06": -1.78, "HISS": -1.91, "r²SCAN": -1.81}, {"member": "at a depth of 5.5 Å (O90, which was bonded to three Hf)", "note": "In r²SCAN another route's start, with the reactants placed otherwise, lies 0.36 eV under this one's, so the barrier from there is that much higher. The two paths differ in whether Hf31–O99 changes, so some of the functionals' spread may come from that.", "HSE06": 0.0, "HISS": 0.01, "r²SCAN": -0.06}], "agreement": {"margin": 0.05, "all methods": {"on_each_member's_sign": {"agree": 3, "disagree": 0, "too_close_to_tell": 1}, "on_each_pair's_order": {"agree": 6, "disagree": 0}}, "HISS against HSE06": {"on_each_member's_sign": {"agree": 3, "disagree": 0, "too_close_to_tell": 1}, "on_each_pair's_order": {"agree": 6, "disagree": 0}, "mean_difference": -0.015, "mean_absolute_difference_as_percent_of_the_mean_size": 7.2, "mean_absolute_difference_in_changes_between_members_as_percent_of_their_mean_size": 7.8}, "r²SCAN against HSE06": {"on_each_member's_sign": {"agree": 3, "disagree": 0, "too_close_to_tell": 1}, "on_each_pair's_order": {"agree": 6, "disagree": 0}, "mean_difference": -0.0825, "mean_absolute_difference_as_percent_of_the_mean_size": 9.9, "mean_absolute_difference_in_changes_between_members_as_percent_of_their_mean_size": 4.4}}}]}